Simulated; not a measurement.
{"formula": "CoUS3", "space_group": "Pnma", "property": "electronic permittivity and Born charges", "method": {"name": "HSE06 perturbation theory, with the ions held, on the structure from r²SCAN, in its magnetic order", "program": "dft", "known_error": "In our tests of HSE06 on 15 magnetic insulators, beside four in which it gave no value or didn't finish, the electronic permittivity was typically 6% from the measured one, and no crystal's mean error was much over 10%, except in two compounds of Eu, whose values were 20 and 51% too high."}, "notes": ["HSE06, or a U, can also open a gap in a crystal that is really a metal, and an insulator's response then doesn't apply to it.", "The structure's stability wasn't tested in HSE06.", "The remaining notes are on the crystal's structure and ground state.", "A partly filled 5f shell has several states in r²SCAN, and a calculation can end in one that is up to 0.1 eV per atom above the lowest, with another gap and another ranking of the magnetic orders.", "The ground state's moments on uranium are the spins alone, without the orbital moments that spin–orbit coupling brings. The real moments on uranium, and their order, may be quite different, or they may vanish.", "r²SCAN puts the filled 5f levels of uranium too high and the empty ones too low, which can close a gap, and then makes its magnetic order unreliable.", "r²SCAN can give a metal moments that are too large, or that the real one lacks, and can choose the wrong order."], "caution": "Some of these results are doubtful; see the notes after them.", "values": {"electronic_permittivity": null, "refractive_index": null, "principal_refractive_indices": null, "birefringence": null, "reflectance_below_the_gap": null, "electronic_polarisability_Å3_per_formula_unit": null, "electronic_permittivity_tensor": null, "born_charges_e": null}, "structure": {"cell": {"a": 7.027, "b": 8.642, "c": 5.943}, "sites": [["Co", "4a", 0, 0, 0], ["U", "4c", 0.1232, 0.25, 0.4375], ["S", "4c", 0.4701, 0.25, 0.6307], ["S", "8d", 0.1735, 0.5523, 0.6702]], "relaxed_in": "r²SCAN", "starting_structure": "a calculated one from the Open Quantum Materials Database"}, "ground_state": {"method": "r²SCAN", "program": "dft", "energy_above_hull_meV_per_atom": 20, "magnetic_order": "ferromagnetic"}, "notes_on_the_results": {"notes": ["The numbers that follow are only as calculated, and are too unsure to count as results. The response to a field didn't converge with the k-points of our usual mesh, and a run on a finer one gave no result.", "Electronic permittivity ε∞, with the ions held: 11.32 along a, 11.08 along b and 11.32 along c, with a mean of 11.24. Well below the gap and above the vibrations, the mean gives a refractive index of 3.353, and the birefringence is 0.036.", "Born charges in e, as means over directions: Co +0.62 (principal values +0.28, +0.70 and +0.88), U +6.30, S1 −2.14 (principal values −3.23, −1.70 and −1.47), S2 −2.39 (principal values −3.09, −2.53 and −1.55).", "The crystal has no gap in r²SCAN, and a separate run found one of 0.63 eV in HSE06. That gap is without spin–orbit coupling, which could narrow or close it.", "Where the gap without exact exchange is narrow or closed, as it is here, HSE06's electronic permittivity can be far off.", "The remaining notes are on the crystal's structure and ground state.", "The ground state's bands, in r²SCAN, touch or overlap only slightly, and that functional can close a real gap."]}, "run_times": {"this_property": ["HSE06 single point (20 atoms, 24 k-points, spin-polarised): 5.3 min on 16 vCPUs (AMD EPYC).", "HSE06 DFPT permittivity and Born charges with their ground state (20 atoms, 24 k-points, spin-polarised): 4.2 h on 32 vCPUs (Intel Xeon).", "PBEsol+U single point, 4 runs (20 atoms, spin-polarised): from 49 s (16 k-points, light settings) to 74 s (24 k-points) on 4 vCPUs (Intel Xeon), summing to 4.2 min.", "PBEsol+U single point (20 atoms, 240 k-points, spin-polarised): 37 s on 16 vCPUs (AMD EPYC).", "PBEsol+U search for the lowest filling of the orbitals, 2 runs (20 atoms, 8 k-points, spin-polarised, light settings): 29 to 34 s each on 4 vCPUs (Intel Xeon).", "PBEsol+U single point with band energies, 4 runs (20 atoms, 240 k-points, spin-polarised): from 77 s (bands at 15 k-points) to 2.5 min (bands at 17 k-points) on 16 vCPUs (Intel Xeon), summing to 7.1 min.", "HSE06 DFPT permittivity and Born charges with their ground state, unfinished (20 atoms, 96 k-points, spin-polarised): 10 h on 32 vCPUs (Intel Xeon).", "Together these used 459 vCPU-hours."]}}